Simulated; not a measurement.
{"property": "hyperfine couplings of a paramagnetic defect, as ESR and ENDOR would see them", "host": "Hf₀.₅Zr₀.₅O₂ in hafnia's polar orthorhombic form, with Hf and Zr in alternate (001) planes", "formula": "HfZrO4", "defect": "Ga on a site of Hf next to Y on a site of Hf", "symbol": "Ga_Hf–Y_Hf", "charge": -1, "spin_S": "1/2", "method": "Every coupling is calculated by DFT, and not measured, in the plane-wave PAW program VASP 6.6.1 (a patched build), with the tensors as in Szász, Hornos, Marsman and Gali (Phys. Rev. B 88, 075202). Each is under its method's name: the screened hybrid HSE06; DD-PBE0, an unscreened hybrid with a share of 1/ε∞ = 0.205 of exact exchange (with ε∞ from r²SCAN in our DFT code); the meta-GGA r²SCAN; or the GGA PBEsol. With less exact exchange a trapped carrier tends to spread further. The cell has 144 sites, on r²SCAN's lattice from our DFT code, with the Γ point alone, a cutoff of 405 eV and the PAW files Ga_d_GW, Hf_sv, O, Y_sv and Zr_sv_GW. The starting structure and the spin came from an earlier search over sites, shapes and spins, in r²SCAN and HSE06 in our DFT code. HSE06 relaxed it at that spin, aiming at forces under 0.05 eV/Å. Each method was then made self-consistent at that one structure and spin, from HSE06's orbitals. The contact term includes VASP's perturbative term for the core's polarisation at O, which VASP finds with a GGA's potential in every method. It leaves out the frozen core's polarisation at Ga, Hf, Y and Zr. No quadrupole coupling is given for Hf, as the field gradient there depends too much on the PAW file or on spin–orbit coupling. The calculation is scalar-relativistic, with no spin–orbit coupling, and so has no g shift and no orbital term. It has no vibrations either. Nuclear spins, moments and abundances are from EasySpin's table, after Stone (IAEA INDC(NDS)-0658 and 0650).", "lab_check": "For nuclei other than transition-metal guests' own, the method passed its check against 73 measured couplings of 45 centres: HSE06's median error in a coupling's size was 7%, with 65 within 30%. DD-PBE0's was 7%, r²SCAN's 10% and PBEsol's 19%. HSE06's median error in 16 measured quadrupole couplings' sizes was 8%, and 58 of 71 centres had the point group of their source's model. Signs weren't checked, and many of the measured values were read from abstracts or from others' tables. Another 8 measured centres have no finished calculation.", "known_error": "In tests in HSE06 on a few centres, the largest coupling of the atom with the most spin changed by up to 7% in a cell twice as large (5 centres, in SiC, AlN, Si₃N₄ and HfO₂), by up to 3% with a higher cutoff and finer grids (9 centres), and by under 1% when relaxed further (10). In the first two of those tests, weaker couplings changed by up to 11% and 6%. All of those were at the Γ point. For five more centres in smaller cells of InGaZnO₄, In₂O₃ and ZnO, three of them at a mean-value point, the higher cutoff and finer grids changed none by over 4%. In narrower gaps the spin reaches further, and the errors are larger: for Se⁺ in Si, in PBEsol, 512 sites on a mesh changed the nearest Si's coupling by about 20%, and a weaker one by over a factor of two. Each PAW file was tested on a few small radicals or free ions, against all-electron X2C in PySCF in the same functional, with the coupling's operator by our own code. Each isotope below has VASP's error in a for the worst test with s-like spin, and for the worst with pure p or d spin, whose a comes from polarisation alone, where there was such a test. Those errors are percentages of the all-electron HSE06 value, and a positive one lies on the side away from zero. With p or d spin, much of r²SCAN's and PBEsol's difference from HSE06 in a is this error in the core's treatment, so b and the atoms' spins compare the functionals more fairly. The field gradients weren't tested in that way. Quadrupole couplings of B, Zn, Ga, Ge and In may be somewhat off. Searching 61 defects again, with three times the random moves, found a lower state at 7 of their 183 stable charges (4%).", "definitions": "Couplings are for H = S·A·I, with the state's whole spin S, and include the sign of the isotope's magnetic moment. The isotropic part a is the contact term. The axial part b is half of the dipolar principal value of largest size, so an axial tensor has a + 2b along its axis and a − b across it. At g = 2, 28.0 MHz splits a line by 1 mT. Vzz is the electric field gradient's principal value of largest size, and η is |Vxx − Vyy|/|Vzz|. In the methods other than HSE06, b and Vzz are from the principal values whose axes lie nearest to HSE06's. An atom's spin is the net spin, in electrons, of all the space that is nearer to it than to any other atom, so a vacancy's is shared among its neighbours. The parts by angular momentum are those within its PAW sphere, which misses much of a diffuse orbital and can take in some of a neighbour's. Places are in Å from the defect's middle. They and the axes are in the Cartesian frame of the primitive cell below. A small v is a vacancy.", "notes": ["The search met a lower state, at this charge or another, in which the host had rearranged further or another defect had formed. That state wasn't taken as a start.", "A small a of Zr is rough, and wasn't used in finding the point group. The couplings were calculated with VASP's fine grid doubled. "], "structure_in_HSE06": {"in_words": "One Y lies on a 7-fold site of Hf, with 7 O at 2.15 to 2.52 Å. One Ga lies on a 7-fold site of Hf, with 6 O at 1.95 to 2.10 Å. Those two atoms are 3.94 Å apart.", "atoms_as_element_x_y_z_spin": ["Y -1.42 -1.36 -0.08 0.00", "Ga 1.42 1.36 0.08 -0.01", "O 0.60 -0.10 -0.91 0.69", "O -0.05 2.29 1.02 0.00", "O 1.81 0.30 1.72 0.00", "O 2.56 2.66 1.16 0.00", "O 2.24 2.61 -1.34 0.00", "O 2.91 0.22 -0.85 0.28", "O -2.27 0.42 -0.92 0.02", "O -2.82 -2.46 1.19 0.00", "O -0.80 -0.38 1.84 0.00", "O -0.24 -2.73 -1.44 0.00", "O -0.08 -2.79 1.18 0.00", "O -3.03 -2.46 -1.42 0.00", "O -0.51 2.48 -1.54 0.01"]}, "spin_on_all_atoms_by_element": {"HSE06": {"Ga": -0.01, "Hf": 0.0, "O": 1.03, "Y": 0.0, "Zr": -0.01}, "DD-PBE0": {"Ga": -0.01, "Hf": 0.0, "O": 1.02, "Y": 0.0, "Zr": -0.01}, "r²SCAN": {"Ga": -0.01, "Hf": 0.0, "O": 1.03, "Y": 0.0, "Zr": -0.01}, "PBEsol": {"Ga": -0.01, "Hf": 0.0, "O": 1.02, "Y": 0.0, "Zr": -0.01}}, "isotopes": {"⁶⁹Ga": {"I": "3/2", "γ/2π_MHz/T": 10.248, "Q_barn": 0.171, "natural_abundance_percent": 60.108, "tests_on_radicals": {"with s-like spin": {"all_electron_a_in_HSE06_MHz": 1783, "VASP's_error_percent": {"HSE06": -1, "r²SCAN": -3, "PBEsol": 0}}, "with pure p spin": {"all_electron_a_in_HSE06_MHz": -310, "VASP's_error_percent": {"HSE06": 22, "r²SCAN": 31, "PBEsol": 5}}, "VASP's_error_in_b_in_HSE06_percent": -2}}, "⁸⁹Y": {"I": "1/2", "γ/2π_MHz/T": -2.095, "natural_abundance_percent": 100.0, "tests_on_radicals": {"with pure d spin": "none", "with s-like spin": {"all_electron_a_in_HSE06_MHz": -782, "VASP's_error_percent": {"HSE06": 3, "r²SCAN": 4, "PBEsol": 3}}, "VASP's_error_in_b_in_HSE06_percent": 8}}, "¹⁷O": {"I": "5/2", "γ/2π_MHz/T": -5.774, "Q_barn": -0.0256, "natural_abundance_percent": 0.038, "tests_on_radicals": {"with s-like spin": {"all_electron_a_in_HSE06_MHz": -275, "VASP's_error_percent": {"HSE06": 3, "r²SCAN": 15, "PBEsol": 6}}, "with pure p spin": {"all_electron_a_in_HSE06_MHz": -58.8, "VASP's_error_percent": {"HSE06": 5, "r²SCAN": 69, "PBEsol": 19}}, "VASP's_error_in_b_in_HSE06_percent": 2}}, "¹⁷⁷Hf": {"I": "7/2", "γ/2π_MHz/T": 1.728, "Q_barn": 3.37, "natural_abundance_percent": 18.6, "tests_on_radicals": {"with pure d spin": "none", "with s-like spin": {"all_electron_a_in_HSE06_MHz": 511, "VASP's_error_percent": {"HSE06": 10, "r²SCAN": 10, "PBEsol": 12}}, "VASP's_error_in_b_in_HSE06_percent": -7}}, "⁹¹Zr": {"I": "5/2", "γ/2π_MHz/T": -3.975, "Q_barn": -0.176, "natural_abundance_percent": 11.22, "tests_on_radicals": {"with pure d spin": {"all_electron_a_in_HSE06_MHz": 241, "VASP's_error_percent": {"HSE06": 16, "r²SCAN": 58}}, "with s-like spin": {"all_electron_a_in_HSE06_MHz": -255, "VASP's_error_percent": {"HSE06": -12, "r²SCAN": -9, "PBEsol": -10}}, "VASP's_error_in_b_in_HSE06_percent": 0}}}, "about_the_shells": "No symmetry was imposed on the runs. The approximate point group has those of the crystal's operations that keep the nearby atoms within 0.07 Å (0.2 Å in a flexible network, if its bonds match), and the main spins and their couplings within 15%, in HSE06 or on a mesh if one was run. Spins and tensors are averaged over it, since the supercell and its k-point often have less symmetry than the defect. Where they split like nuclei by more than that, the group found is too low. A shell is the nuclei of one element that lie about as far from the defect's middle and whose principal values match within about 5% of the largest, by symmetry or by chance. Its values are their mean, and its place, neighbours and axis are those of one of them. Only the defect's own atoms, those with the most spin and the most strongly coupled are given, and none that lies nearly as close to the defect's image in the next cell. The values are for one frozen structure, whose spin can be gathered on fewer atoms than ESR finds. A real centre that hops or tunnels between like distortions shows their average, and one on another of the host's sites may differ.", "approximate_point_group": "C1", "shells": [{"nucleus": "⁶⁹Ga", "count": 1, "role": "the defect's own", "place_Å": "1.42 1.36 0.08", "from_the_nearest_atom_with_the_most_spin_Å": 1.95, "neighbours": "6 O at 1.95 to 2.10 Å", "spin_on_each_atom": {"HSE06": -0.011, "DD-PBE0": -0.011, "r²SCAN": -0.01, "PBEsol": -0.007}, "spin_in_its_sphere_in_HSE06": {"s": -0.006, "p": -0.008}, "isotropic_a_MHz": {"HSE06": -110, "DD-PBE0": -106, "r²SCAN": -101, "PBEsol": -85.3}, "axial_b_MHz": {"HSE06": -1.3, "DD-PBE0": -1.18, "r²SCAN": -1.0, "PBEsol": -0.24}, "principal_values_in_HSE06_MHz": [-113, -110, -108], "quadrupole_coupling_eQVzz/h_MHz": {"HSE06": -13.6, "DD-PBE0": -13.7, "r²SCAN": -13.8, "PBEsol": -14.4}, "η_in_HSE06": 0.95}, {"nucleus": "⁸⁹Y", "count": 1, "role": "the defect's own", "place_Å": "-1.42 -1.36 -0.08", "from_the_nearest_atom_with_the_most_spin_Å": 2.52, "neighbours": "7 O at 2.15 to 2.52 Å", "spin_on_each_atom": {"HSE06": 0.002, "DD-PBE0": 0.002, "r²SCAN": 0.001, "PBEsol": 0.001}, "spin_in_its_sphere_in_HSE06": {"p": 0.003, "d": -0.001, "f": 0.002}, "isotropic_a_MHz": {"HSE06": -0.41, "DD-PBE0": -0.38, "r²SCAN": -0.01, "PBEsol": 0.51}, "axial_b_MHz": {"HSE06": -1.17, "DD-PBE0": -1.18, "r²SCAN": -1.22, "PBEsol": -1.14}, "principal_values_in_HSE06_MHz": [-2.75, 0.78, 0.73], "axis_of_b_in_HSE06": "0.77 0.48 -0.43"}, {"nucleus": "¹⁷O", "count": 1, "role": "the one with the most spin in HSE06", "place_Å": "0.60 -0.10 -0.91", "neighbours": "1 Ga at 1.95 Å, 1 Zr at 2.27 Å and 1 Y at 2.52 Å", "spin_on_each_atom": {"HSE06": 0.685, "DD-PBE0": 0.661, "r²SCAN": 0.619, "PBEsol": 0.532}, "spin_in_its_sphere_in_HSE06": {"s": 0.011, "p": 0.567}, "isotropic_a_MHz": {"HSE06": -49.7, "DD-PBE0": -44.9, "r²SCAN": -83.3, "PBEsol": -28.7}, "core's_part_of_a_in_HSE06_MHz": 91.0, "axial_b_MHz": {"HSE06": -105, "DD-PBE0": -102, "r²SCAN": -95.9, "PBEsol": -80.0}, "principal_values_in_HSE06_MHz": [-261, 56.4, 55.2], "axis_of_b_in_HSE06": "0.97 -0.21 0.13", "quadrupole_coupling_eQVzz/h_MHz": {"HSE06": -10.9, "DD-PBE0": -10.4, "r²SCAN": -9.4, "PBEsol": -7.41}, "η_in_HSE06": 0.61}, {"nucleus": "¹⁷O", "count": 1, "place_Å": "2.91 0.22 -0.85", "from_the_nearest_atom_with_the_most_spin_Å": 2.33, "neighbours": "1 Hf at 2.05 Å, 1 Ga at 2.10 Å, 1 Zr at 2.19 Å and 1 O at 2.33 Å", "spin_on_each_atom": {"HSE06": 0.279, "DD-PBE0": 0.292, "r²SCAN": 0.301, "PBEsol": 0.311}, "spin_in_its_sphere_in_HSE06": {"s": 0.008, "p": 0.242}, "isotropic_a_MHz": {"HSE06": -52.6, "DD-PBE0": -49.7, "r²SCAN": -63.3, "PBEsol": -35.1}, "core's_part_of_a_in_HSE06_MHz": 39.3, "axial_b_MHz": {"HSE06": -46.0, "DD-PBE0": -47.8, "r²SCAN": -48.9, "PBEsol": -48.4}, "principal_values_in_HSE06_MHz": [-145, -7.15, -6.09], "axis_of_b_in_HSE06": "0.96 0.28 0.09", "quadrupole_coupling_eQVzz/h_MHz": {"HSE06": -3.93, "DD-PBE0": -4.13, "r²SCAN": -4.15, "PBEsol": -4.2}, "η_in_HSE06": 0.22}, {"nucleus": "¹⁷O", "count": 1, "place_Å": "-2.27 0.42 -0.92", "from_the_nearest_atom_with_the_most_spin_Å": 2.92, "neighbours": "1 Zr at 2.06 Å, 1 Hf at 2.10 Å and 1 Y at 2.15 Å", "spin_on_each_atom": {"HSE06": 0.02, "DD-PBE0": 0.021, "r²SCAN": 0.027, "PBEsol": 0.036}, "spin_in_its_sphere_in_HSE06": {"s": 0.001, "p": 0.018}, "isotropic_a_MHz": {"HSE06": -3.96, "DD-PBE0": -3.73, "r²SCAN": -5.45, "PBEsol": -2.93}, "core's_part_of_a_in_HSE06_MHz": 2.95, "axial_b_MHz": {"HSE06": -3.7, "DD-PBE0": -3.86, "r²SCAN": -4.8, "PBEsol": -5.69}, "principal_values_in_HSE06_MHz": [-11.4, -0.32, -0.21], "axis_of_b_in_HSE06": "1.00 0.07 0.06", "quadrupole_coupling_eQVzz/h_MHz": {"HSE06": 1.42, "DD-PBE0": 1.42, "r²SCAN": 1.48, "PBEsol": 1.44}, "η_in_HSE06": 0.87}, {"nucleus": "¹⁷O", "count": 1, "place_Å": "5.58 -0.35 -0.88", "from_the_nearest_atom_with_the_most_spin_Å": 4.98, "neighbours": "2 Hf at 2.05 to 2.14 Å and 1 Zr at 2.16 Å", "spin_on_each_atom": {"HSE06": 0.018, "DD-PBE0": 0.021, "r²SCAN": 0.031, "PBEsol": 0.046}, "spin_in_its_sphere_in_HSE06": {"s": 0.001, "p": 0.016}, "isotropic_a_MHz": {"HSE06": -3.27, "DD-PBE0": -3.33, "r²SCAN": -5.68, "PBEsol": -3.43}, "core's_part_of_a_in_HSE06_MHz": 2.71, "axial_b_MHz": {"HSE06": -3.26, "DD-PBE0": -3.7, "r²SCAN": -5.28, "PBEsol": -7.28}, "principal_values_in_HSE06_MHz": [-9.79, -0.06, 0.05], "axis_of_b_in_HSE06": "0.87 -0.47 0.16", "quadrupole_coupling_eQVzz/h_MHz": {"HSE06": 1.32, "DD-PBE0": 1.22, "r²SCAN": 0.98, "PBEsol": 0.74}, "η_in_HSE06": 0.49}, {"nucleus": "¹⁷⁷Hf", "count": 1, "place_Å": "3.89 -1.43 -0.13", "from_the_nearest_atom_with_the_most_spin_Å": 3.64, "neighbours": "7 O at 2.05 to 2.24 Å", "spin_on_each_atom": {"HSE06": -0.002, "DD-PBE0": -0.002, "r²SCAN": -0.003, "PBEsol": -0.002}, "spin_in_its_sphere_in_HSE06": {"d": -0.002}, "isotropic_a_MHz": {"HSE06": -8.62, "DD-PBE0": -8.78, "r²SCAN": -10.6, "PBEsol": -10.1}, "axial_b_MHz": {"HSE06": 0.3, "DD-PBE0": 0.3, "r²SCAN": 0.24, "PBEsol": 0.18}, "principal_values_in_HSE06_MHz": [-9.02, -8.83, -8.02], "axis_of_b_in_HSE06": "0.29 0.93 -0.22"}, {"nucleus": "⁹¹Zr", "count": 1, "place_Å": "0.97 -1.39 -2.73", "from_the_nearest_atom_with_the_most_spin_Å": 2.27, "neighbours": "7 O at 2.02 to 2.27 Å", "spin_on_each_atom": {"HSE06": -0.009, "DD-PBE0": -0.008, "r²SCAN": -0.008, "PBEsol": -0.007}, "spin_in_its_sphere_in_HSE06": {"s": -0.002, "d": -0.006}, "isotropic_a_MHz": {"HSE06": 6.39, "DD-PBE0": 5.82, "r²SCAN": 5.39, "PBEsol": 4.99}, "axial_b_MHz": {"HSE06": 0.24, "DD-PBE0": 0.24, "r²SCAN": 0.25, "PBEsol": 0.23}, "principal_values_in_HSE06_MHz": [6.88, 6.3, 5.99], "axis_of_b_in_HSE06": "0.88 -0.44 -0.16", "quadrupole_coupling_eQVzz/h_MHz": {"HSE06": -35.1, "DD-PBE0": -34.7, "r²SCAN": -33.5, "PBEsol": -32.2}, "η_in_HSE06": 0.74}], "agreement_between_methods": {"about": "Each is against HSE06. The overlap is 1 − Σ|s − s′|/Σ(|s| + |s′|) over all atoms, and is 1 where their spins are the same. The counts and the mean are over the shells above that have a principal value of 5 MHz or more in HSE06, and the mean is of the changes' sizes, in the principal value whose axis lies nearest to that of HSE06's largest. DD-PBE0 has nearly HSE06's share of exact exchange in this host, so their agreement is little test.", "DD-PBE0": {"overlap_of_the_atoms'_spins": 0.98, "shells_with_the_same_sign_of_a": "7 of 7", "same_strongest_shell": true, "mean_change_in_the_largest_principal_value_percent": 4}, "r²SCAN": {"overlap_of_the_atoms'_spins": 0.94, "shells_with_the_same_sign_of_a": "7 of 7", "same_strongest_shell": true, "mean_change_in_the_largest_principal_value_percent": 23}, "PBEsol": {"overlap_of_the_atoms'_spins": 0.85, "shells_with_the_same_sign_of_a": "7 of 7", "same_strongest_shell": true, "mean_change_in_the_largest_principal_value_percent": 29}}, "host_crystal": {"space_group": "Pc", "primitive_cell_Å": ["0.0000 5.0511 0.0000", "-0.0077 0.0000 5.0781", "5.2654 0.0000 -0.0080"], "supercell_matrix": [[-2, 1, -1], [1, -2, -1], [-1, -2, 1]], "nearest_image_Å": 12.5}, "run_times": ["a rough start in PBEsol or PBEsol+U, an HSE06 relaxation, and the couplings in HSE06 and then in the three other methods, in VASP (144 atoms): 10,596 s on 16 vCPUs (AMD EPYC)."]}